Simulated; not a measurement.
{"material": "amorphous La₀.₇Zn₀.₃O₁.₃₅ on 4H-SiC", "family": "amorphous insulators on GaN and silicon carbide", "design": {"channel": "4H-SiC", "host": "La", "guest": "Zn", "share": 0.3, "nitrogen": 0}, "what": "one periodic stack of partly crystallised La₀.₇Zn₀.₃O₁.₃₅ and 4H-SiC(0001), with two interfaces", "formula": "La28Zn12C120H24O66Si120", "method": "Quenched from the melt with the learned potential PET-MAD, and partly relaxed in r²SCAN with the channel's inner planes held. The barriers use this stack's line-up, HSE06 edges for the channel, and dielectric-dependent PBE0 edges for the vibrating glass. The channel is two mirrored halves, whose backs are capped with hydrogen and face each other across a gap.", "check_against_measurements": {"summary": "Barriers for holes were compared with 18 photoemission values from three groups, mostly of simple oxides on GaN. A change of insulator within one group's values was 0.63 eV off, against 1.03 eV for predicting no change, but among the metal oxides alone it was hardly better than predicting no change. Barriers for electrons failed the same check (1.6 eV off, no better than no change), and oxynitrides, the interface's own dipole and the other properties are unchecked.", "properties": {"barrier for holes": {"bar": "missed, with an error in a change of 0.63 eV, where 0.5 was allowed and predicting no change gives 1.03", "least_change_taken_as_resolved": "0.65 eV"}}, "failed": {"barrier for electrons": "an error in a change of 1.63 eV, against a bar of 0.50 and 1.60 for predicting no change"}}, "known_limit": "Against 12 measured cases on GaN and SiC, ten of this method's conduction edges were within about 0.8 eV, as often high as low. MgO's was about 3 eV too low, and that of an oxide of Al and Ti 1.5 eV too high. So a change in the barrier for electrons between insulators was no better than predicting none.", "caveats": ["By our own rule, a cell is partly crystallised if its cations' strongest Bragg peak is over half a perfect crystal's. Glassy ones have 0.15 to 0.4 of it, and some lie between.", "The hybrid's gaps of these glasses can miss those of real films by about 2 eV either way. Silica's is 9.9 eV against a measured 8.9 (Afanas'ev and Stesmans, 2000), and MgO's barriers on GaN are 2.3 eV for holes and 0.1 for electrons, against a measured 1.2 and 2.8 (Supardan and colleagues, 2019)."], "quench_ps": 13.8, "partly_crystallised": true, "strongest_bragg_peak_of_the_cations": 0.532, "barriers_ev": {"electrons": -0.53, "holes": 2.229}, "r2scan_gap_at_one_k_point_ev": 0.012, "largest_force_left_ev_angstrom": 0.262, "structure_from_learned_potential": {"lattice_angstrom": [[9.228, 5.328, 0.0], [-9.228, 5.328, 0.0], [0.0, 0.0, 46.685]], "sites_fractional": [["Si", 0.9986, 0.5039, 0.5878], ["Si", 0.1667, 0.8331, 0.5855], ["Si", 0.0024, 0.0026, 0.5883], ["Si", 0.1635, 0.3366, 0.5874], ["Si", 0.3303, 0.665, 0.5869], ["Si", 0.3347, 0.1678, 0.5853], ["Si", 0.4945, 0.4971, 0.5882], ["Si", 0.664, 0.8309, 0.5882], ["Si", 0.5016, 0.999, 0.5867], ["Si", 0.6658, 0.3367, 0.5881], ["Si", 0.8348, 0.6691, 0.5882], ["Si", 0.8336, 0.1672, 0.5871], ["C", 0.1651, 0.6663, 0.5728], ["C", 0.3352, 0.0003, 0.5729], ["C", 0.167, 0.1696, 0.5737], ["C", 0.3312, 0.4995, 0.5733], ["C", 0.4993, 0.8326, 0.5736], ["C", 0.5001, 0.3349, 0.5732], ["C", 0.6648, 0.6648, 0.5745], ["C", 0.8329, 0.9993, 0.5742], ["C", 0.6665, 0.1682, 0.574], ["C", 0.8322, 0.5019, 0.5739], ["C", 0.0002, 0.8353, 0.5736], ["C", 0.9978, 0.3354, 0.5737], ["Si", 0.1661, 0.6661, 0.533], ["Si", 0.3339, 0.9999, 0.5328], ["Si", 0.1663, 0.1673, 0.5333], ["Si", 0.333, 0.4997, 0.5333], ["Si", 0.5, 0.8332, 0.5333], ["Si", 0.5004, 0.3342, 0.5332], ["Si", 0.6662, 0.6661, 0.5339], ["Si", 0.8332, 0.9996, 0.5337], ["Si", 0.6667, 0.1671, 0.5334], ["Si", 0.833, 0.5004, 0.5336], ["Si", 0.9995, 0.8335, 0.5334], ["Si", 0.9996, 0.3339, 0.5334], ["C", 0.1667, 0.5, 0.5197], ["C", 0.3333, 0.8333, 0.5197], ["C", 0.1667, 1.0, 0.5197], ["C", 0.3333, 0.3333, 0.5197], ["C", 0.5, 0.6667, 0.5197], ["C", 0.5, 0.1667, 0.5197], ["C", 0.6667, 0.5, 0.5197], ["C", 0.8333, 0.8333, 0.5197], ["C", 0.6667, 1.0, 0.5197], ["C", 0.8333, 0.3333, 0.5197], ["C", 0.0, 0.6667, 0.5197], ["C", 0.0, 0.1667, 0.5197], ["Si", 0.1667, 0.5, 0.4791], ["Si", 0.3333, 0.8333, 0.4791], ["Si", 0.1667, 1.0, 0.4791], ["Si", 0.3333, 0.3333, 0.4791], ["Si", 0.5, 0.6667, 0.4791], ["Si", 0.5, 0.1667, 0.4791], ["Si", 0.6667, 0.5, 0.4791], ["Si", 0.8333, 0.8333, 0.4791], ["Si", 0.6667, 1.0, 0.4791], ["Si", 0.8333, 0.3333, 0.4791], ["Si", 0.0, 0.6667, 0.4791], ["Si", 0.0, 0.1667, 0.4791], ["C", 0.1667, 0.6667, 0.4656], ["C", 0.3333, 0.0, 0.4656], ["C", 0.1667, 0.1667, 0.4656], ["C", 0.3333, 0.5, 0.4656], ["C", 0.5, 0.8333, 0.4656], ["C", 0.5, 0.3333, 0.4656], ["C", 0.6667, 0.6667, 0.4656], ["C", 0.8333, 0.0, 0.4656], ["C", 0.6667, 0.1667, 0.4656], ["C", 0.8333, 0.5, 0.4656], ["C", 0.0, 0.8333, 0.4656], ["C", 0.0, 0.3333, 0.4656], ["Si", 0.1667, 0.6667, 0.4252], ["Si", 0.3333, 0.0, 0.4252], ["Si", 0.1667, 0.1667, 0.4252], ["Si", 0.3333, 0.5, 0.4252], ["Si", 0.5, 0.8333, 0.4252], ["Si", 0.5, 0.3333, 0.4252], ["Si", 0.6667, 0.6667, 0.4252], ["Si", 0.8333, 0.0, 0.4252], ["Si", 0.6667, 0.1667, 0.4252], ["Si", 0.8333, 0.5, 0.4252], ["Si", 0.0, 0.8333, 0.4252], ["Si", 0.0, 0.3333, 0.4252], ["C", 1.0, 0.5, 0.4118], ["C", 0.1667, 0.8333, 0.4118], ["C", 0.0, 0.0, 0.4118], ["C", 0.1667, 0.3333, 0.4118], ["C", 0.3333, 0.6667, 0.4118], ["C", 0.3333, 0.1667, 0.4118], ["C", 0.5, 0.5, 0.4118], ["C", 0.6667, 0.8333, 0.4118], ["C", 0.5, 1.0, 0.4118], ["C", 0.6667, 0.3333, 0.4118], ["C", 0.8333, 0.6667, 0.4118], ["C", 0.8333, 0.1667, 0.4118], ["Si", 1.0, 0.5, 0.3713], ["Si", 0.1667, 0.8333, 0.3713], ["Si", 0.0, 0.0, 0.3713], ["Si", 0.1667, 0.3333, 0.3713], ["Si", 0.3333, 0.6667, 0.3713], ["Si", 0.3333, 0.1667, 0.3713], ["Si", 0.5, 0.5, 0.3713], ["Si", 0.6667, 0.8333, 0.3713], ["Si", 0.5, 1.0, 0.3713], ["Si", 0.6667, 0.3333, 0.3713], ["Si", 0.8333, 0.6667, 0.3713], ["Si", 0.8333, 0.1667, 0.3713], ["C", 0.1667, 0.6667, 0.3578], ["C", 0.3333, 0.0, 0.3578], ["C", 0.1667, 0.1667, 0.3578], ["C", 0.3333, 0.5, 0.3578], ["C", 0.5, 0.8333, 0.3578], ["C", 0.5, 0.3333, 0.3578], ["C", 0.6667, 0.6667, 0.3578], ["C", 0.8333, 0.0, 0.3578], ["C", 0.6667, 0.1667, 0.3578], ["C", 0.8333, 0.5, 0.3578], ["C", 0.0, 0.8333, 0.3578], ["C", 0.0, 0.3333, 0.3578], ["H", 0.1667, 0.6667, 0.3348], ["H", 0.3333, 0.0, 0.3348], ["H", 0.1667, 0.1667, 0.3348], ["H", 0.3333, 0.5, 0.3348], ["H", 0.5, 0.8333, 0.3348], ["H", 0.5, 0.3333, 0.3348], ["H", 0.6667, 0.6667, 0.3348], ["H", 0.8333, 0.0, 0.3348], ["H", 0.6667, 0.1667, 0.3348], ["H", 0.8333, 0.5, 0.3348], ["H", 0.0, 0.8333, 0.3348], ["H", 0.0, 0.3333, 0.3348], ["Si", 0.9995, 0.4964, 0.9998], ["Si", 0.1676, 0.8332, 0.9973], ["Si", 0.9969, 0.9975, 0.9999], ["Si", 0.1649, 0.33, 0.9982], ["Si", 0.3314, 0.6624, 0.9991], ["Si", 0.3357, 0.1686, 0.0], ["Si", 0.5031, 0.4989, 0.9982], ["Si", 0.6619, 0.8344, 0.0001], ["Si", 0.5026, 0.009, 0.0006], ["Si", 0.6736, 0.3382, 0.0018], ["Si", 0.8357, 0.6678, 0.9989], ["Si", 0.8294, 0.1629, 0.0007], ["C", 0.1667, 0.6663, 0.0124], ["C", 0.3314, 0.9997, 0.0131], ["C", 0.1659, 0.1656, 0.0128], ["C", 0.3336, 0.4969, 0.0124], ["C", 0.496, 0.8345, 0.0131], ["C", 0.5022, 0.3344, 0.0137], ["C", 0.6673, 0.6676, 0.0124], ["C", 0.8312, 0.9974, 0.014], ["C", 0.6684, 0.1691, 0.015], ["C", 0.8383, 0.505, 0.0143], ["C", 0.002, 0.8333, 0.0128], ["C", 0.9999, 0.3304, 0.0133], ["Si", 0.1667, 0.667, 0.0532], ["Si", 0.3324, 0.9995, 0.0536], ["Si", 0.1665, 0.1667, 0.0535], ["Si", 0.3333, 0.4991, 0.0532], ["Si", 0.499, 0.8334, 0.0536], ["Si", 0.5001, 0.3337, 0.0538], ["Si", 0.6668, 0.6666, 0.0533], ["Si", 0.833, 0.9993, 0.054], ["Si", 0.6669, 0.167, 0.0545], ["Si", 0.8346, 0.5015, 0.0541], ["Si", 0.0006, 0.8331, 0.0533], ["Si", 0.0003, 0.3329, 0.0536], ["C", 0.1667, 0.5, 0.0673], ["C", 0.3333, 0.8333, 0.0673], ["C", 0.1667, 1.0, 0.0673], ["C", 0.3333, 0.3333, 0.0673], ["C", 0.5, 0.6667, 0.0673], ["C", 0.5, 0.1667, 0.0673], ["C", 0.6667, 0.5, 0.0673], ["C", 0.8333, 0.8333, 0.0673], ["C", 0.6667, 1.0, 0.0673], ["C", 0.8333, 0.3333, 0.0673], ["C", 0.0, 0.6667, 0.0673], ["C", 0.0, 0.1667, 0.0673], ["Si", 0.1667, 0.5, 0.1079], ["Si", 0.3333, 0.8333, 0.1079], ["Si", 0.1667, 1.0, 0.1079], ["Si", 0.3333, 0.3333, 0.1079], ["Si", 0.5, 0.6667, 0.1079], ["Si", 0.5, 0.1667, 0.1079], ["Si", 0.6667, 0.5, 0.1079], ["Si", 0.8333, 0.8333, 0.1079], ["Si", 0.6667, 1.0, 0.1079], ["Si", 0.8333, 0.3333, 0.1079], ["Si", 0.0, 0.6667, 0.1079], ["Si", 0.0, 0.1667, 0.1079], ["C", 0.1667, 0.6667, 0.1214], ["C", 0.3333, 0.0, 0.1214], ["C", 0.1667, 0.1667, 0.1214], ["C", 0.3333, 0.5, 0.1214], ["C", 0.5, 0.8333, 0.1214], ["C", 0.5, 0.3333, 0.1214], ["C", 0.6667, 0.6667, 0.1214], ["C", 0.8333, 0.0, 0.1214], ["C", 0.6667, 0.1667, 0.1214], ["C", 0.8333, 0.5, 0.1214], ["C", 0.0, 0.8333, 0.1214], ["C", 0.0, 0.3333, 0.1214], ["Si", 0.1667, 0.6667, 0.1618], ["Si", 0.3333, 0.0, 0.1618], ["Si", 0.1667, 0.1667, 0.1618], ["Si", 0.3333, 0.5, 0.1618], ["Si", 0.5, 0.8333, 0.1618], ["Si", 0.5, 0.3333, 0.1618], ["Si", 0.6667, 0.6667, 0.1618], ["Si", 0.8333, 0.0, 0.1618], ["Si", 0.6667, 0.1667, 0.1618], ["Si", 0.8333, 0.5, 0.1618], ["Si", 0.0, 0.8333, 0.1618], ["Si", 0.0, 0.3333, 0.1618], ["C", 1.0, 0.5, 0.1752], ["C", 0.1667, 0.8333, 0.1752], ["C", 0.0, 0.0, 0.1752], ["C", 0.1667, 0.3333, 0.1752], ["C", 0.3333, 0.6667, 0.1752], ["C", 0.3333, 0.1667, 0.1752], ["C", 0.5, 0.5, 0.1752], ["C", 0.6667, 0.8333, 0.1752], ["C", 0.5, 1.0, 0.1752], ["C", 0.6667, 0.3333, 0.1752], ["C", 0.8333, 0.6667, 0.1752], ["C", 0.8333, 0.1667, 0.1752], ["Si", 1.0, 0.5, 0.2157], ["Si", 0.1667, 0.8333, 0.2157], ["Si", 0.0, 0.0, 0.2157], ["Si", 0.1667, 0.3333, 0.2157], ["Si", 0.3333, 0.6667, 0.2157], ["Si", 0.3333, 0.1667, 0.2157], ["Si", 0.5, 0.5, 0.2157], ["Si", 0.6667, 0.8333, 0.2157], ["Si", 0.5, 1.0, 0.2157], ["Si", 0.6667, 0.3333, 0.2157], ["Si", 0.8333, 0.6667, 0.2157], ["Si", 0.8333, 0.1667, 0.2157], ["C", 0.1667, 0.6667, 0.2292], ["C", 0.3333, 0.0, 0.2292], ["C", 0.1667, 0.1667, 0.2292], ["C", 0.3333, 0.5, 0.2292], ["C", 0.5, 0.8333, 0.2292], ["C", 0.5, 0.3333, 0.2292], ["C", 0.6667, 0.6667, 0.2292], ["C", 0.8333, 0.0, 0.2292], ["C", 0.6667, 0.1667, 0.2292], ["C", 0.8333, 0.5, 0.2292], ["C", 0.0, 0.8333, 0.2292], ["C", 0.0, 0.3333, 0.2292], ["H", 0.1667, 0.6667, 0.2522], ["H", 0.3333, 0.0, 0.2522], ["H", 0.1667, 0.1667, 0.2522], ["H", 0.3333, 0.5, 0.2522], ["H", 0.5, 0.8333, 0.2522], ["H", 0.5, 0.3333, 0.2522], ["H", 0.6667, 0.6667, 0.2522], ["H", 0.8333, 0.0, 0.2522], ["H", 0.6667, 0.1667, 0.2522], ["H", 0.8333, 0.5, 0.2522], ["H", 0.0, 0.8333, 0.2522], ["H", 0.0, 0.3333, 0.2522], ["O", 0.9877, 0.9902, 0.965], ["Zn", 0.7402, 0.1045, 0.8238], ["La", 0.9966, 0.4263, 0.8005], ["O", 0.8318, 0.1687, 0.6223], ["O", 0.2578, 0.1431, 0.7334], ["O", 0.2497, 0.5127, 0.813], ["Zn", 0.3681, 0.3235, 0.8641], ["O", 0.5665, 0.7482, 0.9079], ["La", 0.6099, 0.6639, 0.8657], ["O", 0.829, 0.5136, 0.6817], ["O", 0.4588, 0.3983, 0.684], ["O", 0.9458, 0.0945, 0.8082], ["O", 0.4001, 0.7979, 0.721], ["Zn", 0.3348, 0.0058, 0.6386], ["O", 0.0377, 0.9316, 0.7746], ["O", 0.0464, 0.1752, 0.6809], ["O", 0.325, 0.661, 0.6211], ["Zn", 0.6627, 0.1786, 0.6409], ["O", 0.7038, 0.6132, 0.7331], ["O", 0.1395, 0.6522, 0.778], ["O", 0.3308, 0.6529, 0.9641], ["O", 0.1395, 0.5148, 0.911], ["O", 0.5075, 0.4951, 0.9632], ["La", 0.4662, 0.3885, 0.7323], ["La", 0.7903, 0.823, 0.9323], ["O", 0.5914, 0.2496, 0.7342], ["O", 0.8002, 0.361, 0.91], ["O", 0.5697, 0.4275, 0.8489], ["O", 0.3625, 0.4978, 0.8754], ["O", 0.7431, 0.4392, 0.798], ["La", 0.0362, 0.7213, 0.6599], ["O", 0.3076, 0.9337, 0.6758], ["Zn", 0.9484, 0.7369, 0.8669], ["La", 0.7559, 0.3784, 0.863], ["Zn", 0.1256, 0.8182, 0.7683], ["O", 0.5108, 0.0344, 0.9661], ["O", 0.8135, 0.9669, 0.7465], ["Zn", 0.6165, 0.5107, 0.8088], ["O", 0.0102, 0.0115, 0.623], ["La", 0.8336, 0.9764, 0.6559], ["Zn", 0.8703, 0.1485, 0.7627], ["O", 0.433, 0.0279, 0.9076], ["O", 0.7804, 0.6411, 0.8948], ["O", 0.975, 0.5805, 0.8508], ["Zn", 0.4226, 0.5326, 0.7918], ["La", 0.5984, 0.7649, 0.729], ["Zn", 0.7465, 0.3259, 0.7027], ["La", 0.171, 0.1822, 0.7858], ["O", 0.236, 0.1551, 0.84], ["Zn", 0.8817, 0.6243, 0.7205], ["O", 0.1676, 0.5793, 0.6808], ["O", 0.6618, 0.3371, 0.6229], ["O", 0.6578, 0.8257, 0.6229], ["La", 0.1808, 0.5527, 0.8636], ["O", 0.754, 0.2042, 0.7844], ["O", 0.8427, 0.6734, 0.9635], ["O", 0.647, 0.8386, 0.9653], ["O", 0.9082, 0.2701, 0.8468], ["La", 0.9752, 0.6145, 0.93], ["O", 0.3399, 0.2491, 0.9041], ["O", 0.3381, 0.1631, 0.6203], ["O", 0.16, 0.3229, 0.9627], ["O", 0.1533, 0.3408, 0.6223], ["O", 0.8166, 0.1495, 0.9664], ["La", 0.452, 0.854, 0.9354], ["O", 0.743, 0.1815, 0.6778], ["La", 0.8121, 0.851, 0.7964], ["O", 0.1752, 0.8376, 0.6203], ["O", 0.868, 0.8443, 0.8459], ["La", 0.1674, 0.0395, 0.9314], ["La", 0.9501, 0.2724, 0.931], ["O", 0.0885, 0.789, 0.7251], ["La", 0.406, 0.7677, 0.6619], ["O", 0.3217, 0.7904, 0.8481], ["La", 0.5205, 0.1861, 0.7974], ["La", 0.1746, 0.5668, 0.7315], ["La", 0.3803, 0.7811, 0.8023], ["La", 0.3448, 0.4784, 0.9297], ["O", 0.9597, 0.0644, 0.9067], ["O", 0.3882, 0.5548, 0.7502], ["O", 0.9993, 0.514, 0.6226], ["La", 0.6575, 0.5771, 0.6582], ["O", 0.8435, 0.6752, 0.6231], ["O", 0.1066, 0.8597, 0.8932], ["O", 0.6315, 0.8994, 0.8132], ["O", 0.5035, 0.9993, 0.6227], ["Zn", 0.7558, 0.3764, 0.76], ["La", 0.0214, 0.9852, 0.7198], ["La", 0.3295, 0.9968, 0.8657], ["O", 0.5741, 0.1371, 0.8413], ["O", 0.9146, 0.8335, 0.6808], ["La", 0.9928, 0.3636, 0.6579], ["O", 0.9085, 0.4516, 0.7333], ["O", 0.9969, 0.4848, 0.9651], ["La", 0.2664, 0.2675, 0.6544], ["O", 0.4786, 0.4806, 0.6228], ["O", 0.3421, 0.1737, 0.9651], ["O", 0.1675, 0.8334, 0.9618], ["O", 0.4228, 0.3321, 0.7853], ["La", 0.3763, 0.0001, 0.7233], ["O", 0.6941, 0.3525, 0.9679], ["La", 0.5485, 0.2528, 0.9329], ["O", 0.064, 0.3141, 0.7633], ["O", 0.3503, 0.9636, 0.7769], ["O", 0.6072, 0.7627, 0.6809], ["La", 0.0019, 0.0941, 0.8582]]}, "structure_after_r2scan": {"lattice_angstrom": [[9.228, 5.328, 0.0], [-9.228, 5.328, 0.0], [0.0, 0.0, 46.685]], "sites_fractional": [["Si", 0.9982, 0.5023, 0.588], ["Si", 0.1656, 0.8334, 0.5849], ["Si", 0.0058, 0.0036, 0.587], ["Si", 0.1634, 0.3364, 0.587], ["Si", 0.3286, 0.6656, 0.5865], ["Si", 0.3358, 0.1675, 0.5853], ["Si", 0.4949, 0.4977, 0.5881], ["Si", 0.6623, 0.8317, 0.5877], ["Si", 0.5015, 0.9987, 0.5863], ["Si", 0.6664, 0.3358, 0.5881], ["Si", 0.8355, 0.672, 0.5882], ["Si", 0.8333, 0.1655, 0.5875], ["C", 0.1633, 0.6655, 0.5728], ["C", 0.3349, 0.0, 0.5728], ["C", 0.1691, 0.1709, 0.5734], ["C", 0.3313, 0.5001, 0.5736], ["C", 0.4979, 0.8322, 0.5732], ["C", 0.501, 0.335, 0.5735], ["C", 0.6645, 0.6656, 0.5748], ["C", 0.8334, 0.9989, 0.5744], ["C", 0.6671, 0.1678, 0.5742], ["C", 0.8321, 0.5024, 0.5745], ["C", 0.9997, 0.8351, 0.573], ["C", 0.9968, 0.3341, 0.5739], ["Si", 0.1657, 0.6659, 0.5329], ["Si", 0.334, 0.0, 0.5327], ["Si", 0.1672, 0.1678, 0.5331], ["Si", 0.3332, 0.5, 0.5333], ["Si", 0.4998, 0.8331, 0.5331], ["Si", 0.5008, 0.3343, 0.5332], ["Si", 0.6664, 0.6663, 0.5339], ["Si", 0.8335, 0.9997, 0.5336], ["Si", 0.667, 0.1672, 0.5334], ["Si", 0.8332, 0.5007, 0.5338], ["Si", 0.9994, 0.8334, 0.533], ["Si", 0.9994, 0.3337, 0.5334], ["C", 0.1667, 0.5, 0.5197], ["C", 0.3333, 0.8333, 0.5197], ["C", 0.1667, 1.0, 0.5197], ["C", 0.3333, 0.3333, 0.5197], ["C", 0.5, 0.6667, 0.5197], ["C", 0.5, 0.1667, 0.5197], ["C", 0.6667, 0.5, 0.5197], ["C", 0.8333, 0.8333, 0.5197], ["C", 0.6667, 1.0, 0.5197], ["C", 0.8333, 0.3333, 0.5197], ["C", 0.0, 0.6667, 0.5197], ["C", 0.0, 0.1667, 0.5197], ["Si", 0.1667, 0.5, 0.4791], ["Si", 0.3333, 0.8333, 0.4791], ["Si", 0.1667, 1.0, 0.4791], ["Si", 0.3333, 0.3333, 0.4791], ["Si", 0.5, 0.6667, 0.4791], ["Si", 0.5, 0.1667, 0.4791], ["Si", 0.6667, 0.5, 0.4791], ["Si", 0.8333, 0.8333, 0.4791], ["Si", 0.6667, 1.0, 0.4791], ["Si", 0.8333, 0.3333, 0.4791], ["Si", 0.0, 0.6667, 0.4791], ["Si", 0.0, 0.1667, 0.4791], ["C", 0.1667, 0.6667, 0.4656], ["C", 0.3333, 0.0, 0.4656], ["C", 0.1667, 0.1667, 0.4656], ["C", 0.3333, 0.5, 0.4656], ["C", 0.5, 0.8333, 0.4656], ["C", 0.5, 0.3333, 0.4656], ["C", 0.6667, 0.6667, 0.4656], ["C", 0.8333, 0.0, 0.4656], ["C", 0.6667, 0.1667, 0.4656], ["C", 0.8333, 0.5, 0.4656], ["C", 0.0, 0.8333, 0.4656], ["C", 0.0, 0.3333, 0.4656], ["Si", 0.1667, 0.6667, 0.4252], ["Si", 0.3333, 0.0, 0.4252], ["Si", 0.1667, 0.1667, 0.4252], ["Si", 0.3333, 0.5, 0.4252], ["Si", 0.5, 0.8333, 0.4252], ["Si", 0.5, 0.3333, 0.4252], ["Si", 0.6667, 0.6667, 0.4252], ["Si", 0.8333, 0.0, 0.4252], ["Si", 0.6667, 0.1667, 0.4252], ["Si", 0.8333, 0.5, 0.4252], ["Si", 0.0, 0.8333, 0.4252], ["Si", 0.0, 0.3333, 0.4252], ["C", 1.0, 0.5, 0.4118], ["C", 0.1667, 0.8333, 0.4118], ["C", 0.0, 0.0, 0.4118], ["C", 0.1667, 0.3333, 0.4118], ["C", 0.3333, 0.6667, 0.4118], ["C", 0.3333, 0.1667, 0.4118], ["C", 0.5, 0.5, 0.4118], ["C", 0.6667, 0.8333, 0.4118], ["C", 0.5, 1.0, 0.4118], ["C", 0.6667, 0.3333, 0.4118], ["C", 0.8333, 0.6667, 0.4118], ["C", 0.8333, 0.1667, 0.4118], ["Si", 1.0, 0.5, 0.3713], ["Si", 0.1667, 0.8333, 0.3713], ["Si", 0.0, 0.0, 0.3713], ["Si", 0.1667, 0.3333, 0.3713], ["Si", 0.3333, 0.6667, 0.3713], ["Si", 0.3333, 0.1667, 0.3713], ["Si", 0.5, 0.5, 0.3713], ["Si", 0.6667, 0.8333, 0.3713], ["Si", 0.5, 1.0, 0.3713], ["Si", 0.6667, 0.3333, 0.3713], ["Si", 0.8333, 0.6667, 0.3713], ["Si", 0.8333, 0.1667, 0.3713], ["C", 0.1667, 0.6667, 0.3578], ["C", 0.3333, 0.0, 0.3578], ["C", 0.1667, 0.1667, 0.3578], ["C", 0.3333, 0.5, 0.3578], ["C", 0.5, 0.8333, 0.3578], ["C", 0.5, 0.3333, 0.3578], ["C", 0.6667, 0.6667, 0.3578], ["C", 0.8333, 0.0, 0.3578], ["C", 0.6667, 0.1667, 0.3578], ["C", 0.8333, 0.5, 0.3578], ["C", 0.0, 0.8333, 0.3578], ["C", 0.0, 0.3333, 0.3578], ["H", 0.1667, 0.6667, 0.3348], ["H", 0.3333, 0.0, 0.3348], ["H", 0.1667, 0.1667, 0.3348], ["H", 0.3333, 0.5, 0.3348], ["H", 0.5, 0.8333, 0.3348], ["H", 0.5, 0.3333, 0.3348], ["H", 0.6667, 0.6667, 0.3348], ["H", 0.8333, 0.0, 0.3348], ["H", 0.6667, 0.1667, 0.3348], ["H", 0.8333, 0.5, 0.3348], ["H", 0.0, 0.8333, 0.3348], ["H", 0.0, 0.3333, 0.3348], ["Si", 0.9996, 0.4955, 0.9998], ["Si", 0.1686, 0.8328, 0.9972], ["Si", 0.9986, 0.9986, 0.9996], ["Si", 0.166, 0.3302, 0.9987], ["Si", 0.3312, 0.6617, 0.9995], ["Si", 0.3357, 0.1677, 0.9998], ["Si", 0.5038, 0.4996, 0.9983], ["Si", 0.661, 0.8341, 0.0005], ["Si", 0.5026, 0.0078, 0.0002], ["Si", 0.6737, 0.3392, 0.0007], ["Si", 0.8372, 0.6681, 0.9989], ["Si", 0.8298, 0.1632, 0.0006], ["C", 0.1654, 0.6647, 0.0126], ["C", 0.3314, 0.9986, 0.0132], ["C", 0.1661, 0.1647, 0.013], ["C", 0.3335, 0.4962, 0.0128], ["C", 0.4947, 0.8336, 0.0135], ["C", 0.5016, 0.3333, 0.0135], ["C", 0.6675, 0.6671, 0.0126], ["C", 0.8311, 0.9968, 0.0139], ["C", 0.6674, 0.169, 0.0146], ["C", 0.8372, 0.5034, 0.0142], ["C", 0.0022, 0.833, 0.0128], ["C", 0.9995, 0.3293, 0.0136], ["Si", 0.1668, 0.6672, 0.0532], ["Si", 0.3328, 0.9997, 0.0535], ["Si", 0.1669, 0.1668, 0.0534], ["Si", 0.3338, 0.4994, 0.0533], ["Si", 0.4991, 0.8338, 0.0537], ["Si", 0.5006, 0.3339, 0.0536], ["Si", 0.6674, 0.6669, 0.0532], ["Si", 0.8335, 0.9997, 0.0538], ["Si", 0.6671, 0.1675, 0.0542], ["Si", 0.8347, 0.5015, 0.0539], ["Si", 0.0012, 0.8336, 0.0532], ["Si", 0.0005, 0.3331, 0.0537], ["C", 0.1667, 0.5, 0.0673], ["C", 0.3333, 0.8333, 0.0673], ["C", 0.1667, 1.0, 0.0673], ["C", 0.3333, 0.3333, 0.0673], ["C", 0.5, 0.6667, 0.0673], ["C", 0.5, 0.1667, 0.0673], ["C", 0.6667, 0.5, 0.0673], ["C", 0.8333, 0.8333, 0.0673], ["C", 0.6667, 1.0, 0.0673], ["C", 0.8333, 0.3333, 0.0673], ["C", 0.0, 0.6667, 0.0673], ["C", 0.0, 0.1667, 0.0673], ["Si", 0.1667, 0.5, 0.1079], ["Si", 0.3333, 0.8333, 0.1079], ["Si", 0.1667, 1.0, 0.1079], ["Si", 0.3333, 0.3333, 0.1079], ["Si", 0.5, 0.6667, 0.1079], ["Si", 0.5, 0.1667, 0.1079], ["Si", 0.6667, 0.5, 0.1079], ["Si", 0.8333, 0.8333, 0.1079], ["Si", 0.6667, 1.0, 0.1079], ["Si", 0.8333, 0.3333, 0.1079], ["Si", 0.0, 0.6667, 0.1079], ["Si", 0.0, 0.1667, 0.1079], ["C", 0.1667, 0.6667, 0.1214], ["C", 0.3333, 0.0, 0.1214], ["C", 0.1667, 0.1667, 0.1214], ["C", 0.3333, 0.5, 0.1214], ["C", 0.5, 0.8333, 0.1214], ["C", 0.5, 0.3333, 0.1214], ["C", 0.6667, 0.6667, 0.1214], ["C", 0.8333, 0.0, 0.1214], ["C", 0.6667, 0.1667, 0.1214], ["C", 0.8333, 0.5, 0.1214], ["C", 0.0, 0.8333, 0.1214], ["C", 0.0, 0.3333, 0.1214], ["Si", 0.1667, 0.6667, 0.1618], ["Si", 0.3333, 0.0, 0.1618], ["Si", 0.1667, 0.1667, 0.1618], ["Si", 0.3333, 0.5, 0.1618], ["Si", 0.5, 0.8333, 0.1618], ["Si", 0.5, 0.3333, 0.1618], ["Si", 0.6667, 0.6667, 0.1618], ["Si", 0.8333, 0.0, 0.1618], ["Si", 0.6667, 0.1667, 0.1618], ["Si", 0.8333, 0.5, 0.1618], ["Si", 0.0, 0.8333, 0.1618], ["Si", 0.0, 0.3333, 0.1618], ["C", 1.0, 0.5, 0.1752], ["C", 0.1667, 0.8333, 0.1752], ["C", 0.0, 0.0, 0.1752], ["C", 0.1667, 0.3333, 0.1752], ["C", 0.3333, 0.6667, 0.1752], ["C", 0.3333, 0.1667, 0.1752], ["C", 0.5, 0.5, 0.1752], ["C", 0.6667, 0.8333, 0.1752], ["C", 0.5, 1.0, 0.1752], ["C", 0.6667, 0.3333, 0.1752], ["C", 0.8333, 0.6667, 0.1752], ["C", 0.8333, 0.1667, 0.1752], ["Si", 1.0, 0.5, 0.2157], ["Si", 0.1667, 0.8333, 0.2157], ["Si", 0.0, 0.0, 0.2157], ["Si", 0.1667, 0.3333, 0.2157], ["Si", 0.3333, 0.6667, 0.2157], ["Si", 0.3333, 0.1667, 0.2157], ["Si", 0.5, 0.5, 0.2157], ["Si", 0.6667, 0.8333, 0.2157], ["Si", 0.5, 1.0, 0.2157], ["Si", 0.6667, 0.3333, 0.2157], ["Si", 0.8333, 0.6667, 0.2157], ["Si", 0.8333, 0.1667, 0.2157], ["C", 0.1667, 0.6667, 0.2292], ["C", 0.3333, 0.0, 0.2292], ["C", 0.1667, 0.1667, 0.2292], ["C", 0.3333, 0.5, 0.2292], ["C", 0.5, 0.8333, 0.2292], ["C", 0.5, 0.3333, 0.2292], ["C", 0.6667, 0.6667, 0.2292], ["C", 0.8333, 0.0, 0.2292], ["C", 0.6667, 0.1667, 0.2292], ["C", 0.8333, 0.5, 0.2292], ["C", 0.0, 0.8333, 0.2292], ["C", 0.0, 0.3333, 0.2292], ["H", 0.1667, 0.6667, 0.2522], ["H", 0.3333, 0.0, 0.2522], ["H", 0.1667, 0.1667, 0.2522], ["H", 0.3333, 0.5, 0.2522], ["H", 0.5, 0.8333, 0.2522], ["H", 0.5, 0.3333, 0.2522], ["H", 0.6667, 0.6667, 0.2522], ["H", 0.8333, 0.0, 0.2522], ["H", 0.6667, 0.1667, 0.2522], ["H", 0.8333, 0.5, 0.2522], ["H", 0.0, 0.8333, 0.2522], ["H", 0.0, 0.3333, 0.2522], ["O", 0.992, 0.9931, 0.9647], ["Zn", 0.742, 0.0471, 0.8159], ["La", 0.008, 0.395, 0.7934], ["O", 0.8289, 0.1603, 0.623], ["O", 0.2869, 0.1323, 0.7329], ["O", 0.2613, 0.4923, 0.8106], ["Zn", 0.3705, 0.3073, 0.8665], ["O", 0.5584, 0.7358, 0.9081], ["La", 0.6095, 0.6445, 0.8679], ["O", 0.8523, 0.5024, 0.6843], ["O", 0.4602, 0.3804, 0.6845], ["O", 0.9381, 0.0559, 0.8104], ["O", 0.4293, 0.7931, 0.7162], ["Zn", 0.335, 0.9999, 0.6379], ["O", 0.0587, 0.9199, 0.7749], ["O", 0.0466, 0.1517, 0.6804], ["O", 0.3166, 0.663, 0.6209], ["Zn", 0.6602, 0.1687, 0.6417], ["O", 0.7412, 0.5999, 0.7416], ["O", 0.1461, 0.6382, 0.7777], ["O", 0.3285, 0.6487, 0.9647], ["O", 0.1358, 0.4909, 0.9109], ["O", 0.5085, 0.4967, 0.9636], ["La", 0.4668, 0.3718, 0.7324], ["La", 0.7858, 0.8201, 0.9341], ["O", 0.611, 0.2579, 0.7376], ["O", 0.7842, 0.3251, 0.9085], ["O", 0.5774, 0.4007, 0.8534], ["O", 0.3645, 0.4821, 0.8751], ["O", 0.765, 0.426, 0.7999], ["La", 0.066, 0.7036, 0.6587], ["O", 0.3192, 0.9137, 0.6735], ["Zn", 0.9434, 0.7267, 0.869], ["La", 0.7719, 0.339, 0.8591], ["Zn", 0.1536, 0.8147, 0.7657], ["O", 0.5088, 0.0281, 0.9655], ["O", 0.8297, 0.9435, 0.7427], ["Zn", 0.6112, 0.4629, 0.8134], ["O", 0.0238, 0.0148, 0.6216], ["La", 0.8491, 0.9376, 0.6536], ["Zn", 0.8866, 0.1253, 0.7576], ["O", 0.4089, 0.006, 0.9069], ["O", 0.7868, 0.6523, 0.8999], ["O", 0.9708, 0.5672, 0.8648], ["Zn", 0.4239, 0.5014, 0.7912], ["La", 0.6144, 0.7493, 0.727], ["Zn", 0.7739, 0.3204, 0.709], ["La", 0.1844, 0.1582, 0.7902], ["O", 0.2457, 0.1437, 0.8405], ["Zn", 0.903, 0.6585, 0.7142], ["O", 0.1746, 0.5576, 0.6794], ["O", 0.665, 0.3355, 0.6236], ["O", 0.6508, 0.8302, 0.6227], ["La", 0.1718, 0.5242, 0.8623], ["O", 0.7769, 0.1721, 0.7816], ["O", 0.8456, 0.6721, 0.9637], ["O", 0.6399, 0.836, 0.966], ["O", 0.9643, 0.3051, 0.8441], ["La", 0.9364, 0.5691, 0.9285], ["O", 0.3398, 0.2452, 0.907], ["O", 0.3435, 0.1625, 0.6206], ["O", 0.161, 0.3223, 0.9636], ["O", 0.1514, 0.3379, 0.6221], ["O", 0.8146, 0.1484, 0.9664], ["La", 0.4418, 0.8414, 0.9354], ["O", 0.7315, 0.1748, 0.6799], ["La", 0.8246, 0.8093, 0.7937], ["O", 0.1702, 0.8398, 0.6196], ["O", 0.8492, 0.8033, 0.8438], ["La", 0.1705, 0.0213, 0.9309], ["La", 0.9578, 0.256, 0.9312], ["O", 0.123, 0.7792, 0.7237], ["La", 0.443, 0.7652, 0.6581], ["O", 0.3117, 0.7714, 0.8455], ["La", 0.5623, 0.1705, 0.788], ["La", 0.1893, 0.5764, 0.7281], ["La", 0.3807, 0.7567, 0.8006], ["La", 0.3457, 0.4709, 0.9297], ["O", 0.9462, 0.0504, 0.9063], ["O", 0.4105, 0.556, 0.7514], ["O", 0.9963, 0.5062, 0.6232], ["La", 0.6664, 0.5303, 0.6562], ["O", 0.8443, 0.6852, 0.6234], ["O", 0.109, 0.9025, 0.8839], ["O", 0.6294, 0.8435, 0.8027], ["O", 0.5044, 0.9969, 0.6223], ["Zn", 0.7862, 0.4577, 0.7583], ["La", 0.0512, 0.9992, 0.7189], ["La", 0.3396, 0.985, 0.8615], ["O", 0.5978, 0.0949, 0.8341], ["O", 0.9362, 0.8121, 0.685], ["La", 0.9808, 0.3405, 0.6581], ["O", 0.9288, 0.4245, 0.739], ["O", 0.9938, 0.4786, 0.9653], ["La", 0.2686, 0.2687, 0.6528], ["O", 0.481, 0.482, 0.6231], ["O", 0.3405, 0.169, 0.965], ["O", 0.1728, 0.834, 0.9619], ["O", 0.4435, 0.321, 0.7866], ["La", 0.4052, 0.996, 0.7186], ["O", 0.6924, 0.3572, 0.9666], ["La", 0.5439, 0.2355, 0.9324], ["O", 0.0871, 0.2673, 0.761], ["O", 0.3731, 0.9461, 0.7721], ["O", 0.6269, 0.7296, 0.6795], ["La", 0.0069, 0.0509, 0.8598]]}, "definitions": "The barrier for holes is the channel's valence edge less the insulator's, and that for electrons is the insulator's conduction edge less the channel's. By our own rule, the glass's valence edge passes over one filled level for every 20 anions, which in oxides usually puts it 0.2 to 0.7 eV under the highest, and with nitrogen can put it further. Its conduction edge passes over up to as many empty levels that are spread over fewer than ten atoms.", "run_times": ["r²SCAN and HSE06 on the channel's crystal (8 atoms): 8 s on 16 vCPUs (Intel Xeon).", "melt, quench and vibrations of the glass with PET-MAD, 6 runs (101 atoms): 1,737 to 2,288 s each on 4 vCPUs (AMD EPYC).", "r²SCAN relaxation of the glass in the DFT code, 6 runs (101 atoms): 233 to 1,755 s each on 16 vCPUs (AMD EPYC, Intel Xeon).", "levels of the glass in the DFT code, once with HSE06 and twice with dielectric-dependent PBE0, 6 runs (101 atoms): 475 to 883 s each on 16 vCPUs (AMD EPYC, Intel Xeon).", "melt and quench of the insulator on the channel with PET-MAD, 10 runs (274 atoms): 927 to 1,659 s each on 16 vCPUs (AMD EPYC, Intel Xeon).", "r²SCAN relaxation of the stack in the DFT code, 10 runs (370 atoms): 252 to 1,407 s each on 16 vCPUs (AMD EPYC, Intel Xeon)."]}